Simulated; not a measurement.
{"series": "On surfaces of GaF₃, a metal atom takes 2 NMe₂ in exchange for the surface's halide", "what_changes": "the face or the site", "about": "These values are gathered from the members' own records, and the series may have further members that aren't given here. A pair of members is compared in the methods that have both. The methods disagree on it if two put it in opposite orders, each by more than any stated margin, and it's otherwise too close to tell if one is within that margin. Signs are counted likewise. A percentage is null where the mean size is within the margin. Agreement between methods doesn't show that they're right.", "quantities": [{"quantity": "the energy to take up the last ligand from its acid, in eV", "methods_and_checks": ["A model of a step in thermal atomic layer etching. Materials and reagents are varied systematically, so this pair needn't be a known or workable etch. Each value is the energy of its equation's right side less the left, so a large positive one is a very unfavourable step. What isn't in square brackets is a gas. Each gas is the one written molecule, though some would condense or form dimers, as those of Al and Ga do strongly. Plane-wave PAW DFT, with no zero-point terms. Learned potentials proposed the structures, r²SCAN+rVV10 converged them, and any other method is a single point on those. RPBE has no dispersion term, so can put a state that dispersion binds, as it does a large adsorbed molecule, far too high. This sort missed our check against the temperatures at which chlorosilanes and TiCl₄ begin to etch fluoride powders, which tests only an order. Over 17 cases, the energy of an atom's whole removal from one flat face in r²SCAN+rVV10 put 28 of 38 like pairs (74%) in the measured order, where the mark was 75% and chance gives 50%. Those cases rest on seven slabs, and no other ligand or sort of surface was tested. With two or more ligands on the atom, one search alone can miss a far lower form. "], "members": [{"member": "GaF₃(01-12) at its fivefold site", "note": "[Ga with 1 NMe₂] + HNMe₂ → [Ga with 2 NMe₂] + HF. With 2 NMe₂, the Ga atom has moved 3.9 Å from its site, and is already partly removed. NMe₂ is dimethylamide. By a learned potential, the surface with 2 NMe₂ on its Ga atom and 2 F fewer is metastable by about 2.4 eV.", "r²SCAN+rVV10": 0.62, "HSE06-D3(BJ)": 0.46, "rev-vdW-DF2": 0.29, "RPBE": 0.68, "ωB97M-V": 0.49}, {"member": "GaF₃(01-12) at its sixfold site", "note": "[Ga with 1 NMe₂] + HNMe₂ → [Ga with 2 NMe₂] + HF. With 2 NMe₂, the Ga atom has moved 3.2 Å from its site, and is already partly removed. NMe₂ is dimethylamide. By a learned potential, the surface with 2 NMe₂ on its Ga atom and 2 F fewer is metastable by about 1.8 eV.", "r²SCAN+rVV10": 0.33, "HSE06-D3(BJ)": 0.1, "rev-vdW-DF2": -0.01, "RPBE": 0.21, "ωB97M-V": 0.2}, {"member": "GaF₃(01-12) with one added GaF₃ unit", "note": "[Ga with 1 NMe₂] + HNMe₂ → [Ga with 2 NMe₂] + HF. NMe₂ is dimethylamide. By a learned potential, the surface with 1 NMe₂ on its Ga atom and 1 F fewer is metastable by about 1.0 eV.", "r²SCAN+rVV10": -0.27, "HSE06-D3(BJ)": -0.31, "rev-vdW-DF2": -0.36, "RPBE": 0.35, "ωB97M-V": -0.34}], "agreement": {"margin": 0.03, "all methods but RPBE": {"on_each_member's_sign": {"agree": 2, "disagree": 0, "too_close_to_tell": 1}, "on_each_pair's_order": {"agree": 3, "disagree": 0}}, "all methods": {"on_each_member's_sign": {"agree": 1, "disagree": 1, "too_close_to_tell": 1}, "on_each_pair's_order": {"agree": 2, "disagree": 1}}, "HSE06-D3(BJ) against r²SCAN+rVV10": {"on_each_member's_sign": {"agree": 3, "disagree": 0}, "on_each_pair's_order": {"agree": 3, "disagree": 0}, "mean_difference": -0.143, "mean_absolute_difference_as_percent_of_the_mean_size": 35.2, "mean_absolute_difference_in_changes_between_members_as_percent_of_their_mean_size": 21.3}, "rev-vdW-DF2 against r²SCAN+rVV10": {"on_each_member's_sign": {"agree": 2, "disagree": 0, "too_close_to_tell": 1}, "on_each_pair's_order": {"agree": 3, "disagree": 0}, "mean_difference": -0.253, "mean_absolute_difference_as_percent_of_the_mean_size": 62.3, "mean_absolute_difference_in_changes_between_members_as_percent_of_their_mean_size": 28.1}, "ωB97M-V against r²SCAN+rVV10": {"on_each_member's_sign": {"agree": 3, "disagree": 0}, "on_each_pair's_order": {"agree": 3, "disagree": 0}, "mean_difference": -0.11, "mean_absolute_difference_as_percent_of_the_mean_size": 27.0, "mean_absolute_difference_in_changes_between_members_as_percent_of_their_mean_size": 6.7}, "RPBE against r²SCAN+rVV10": {"on_each_member's_sign": {"agree": 2, "disagree": 1}, "on_each_pair's_order": {"agree": 2, "disagree": 1}, "mean_difference": 0.187, "mean_absolute_difference_as_percent_of_the_mean_size": 65.6, "mean_absolute_difference_in_changes_between_members_as_percent_of_their_mean_size": 83.1}}}, {"quantity": "the energy for the atom to leave with its ligands, in eV", "methods_and_checks": ["A model of a step in thermal atomic layer etching. Materials and reagents are varied systematically, so this pair needn't be a known or workable etch. Each value is the energy of its equation's right side less the left, so a large positive one is a very unfavourable step. What isn't in square brackets is a gas. Each gas is the one written molecule, though some would condense or form dimers, as those of Al and Ga do strongly. Plane-wave PAW DFT, with no zero-point terms. Learned potentials proposed the structures, r²SCAN+rVV10 converged them, and any other method is a single point on those. RPBE has no dispersion term, so can put a state that dispersion binds, as it does a large adsorbed molecule, far too high. This sort missed our check against the temperatures at which chlorosilanes and TiCl₄ begin to etch fluoride powders, which tests only an order. Over 17 cases, the energy of an atom's whole removal from one flat face in r²SCAN+rVV10 put 28 of 38 like pairs (74%) in the measured order, where the mark was 75% and chance gives 50%. Those cases rest on seven slabs, and no other ligand or sort of surface was tested. With two or more ligands on the atom, one search alone can miss a far lower form. "], "members": [{"member": "GaF₃(01-12) at its fivefold site", "note": "[Ga with 2 NMe₂] → [vacancy] + GaF(NMe₂)₂. With 2 NMe₂, the Ga atom has moved 3.9 Å from its site, and is already partly removed. By a learned potential, the surface with 2 NMe₂ on its Ga atom and 2 F fewer is metastable by about 2.4 eV. In r²SCAN+rVV10 the vacancy can heal by 1.1 eV.", "r²SCAN+rVV10": 4.71, "HSE06-D3(BJ)": 4.2, "rev-vdW-DF2": 3.97, "RPBE": 1.64, "ωB97M-V": 4.63}, {"member": "GaF₃(01-12) at its sixfold site", "note": "[Ga with 2 NMe₂] → [vacancy] + GaF(NMe₂)₂. With 2 NMe₂, the Ga atom has moved 3.2 Å from its site, and is already partly removed. By a learned potential, the surface with 2 NMe₂ on its Ga atom and 2 F fewer is metastable by about 1.8 eV. In r²SCAN+rVV10 the vacancy can heal by 1.0 eV.", "r²SCAN+rVV10": 4.91, "HSE06-D3(BJ)": 4.44, "rev-vdW-DF2": 4.17, "RPBE": 1.89, "ωB97M-V": 4.76}, {"member": "GaF₃(01-12) with one added GaF₃ unit", "note": "[Ga with 2 NMe₂] → [vacancy] + GaF(NMe₂)₂. By a learned potential, the surface with 2 NMe₂ on its Ga atom and 2 F fewer is metastable by about 0.4 eV.", "r²SCAN+rVV10": 4.41, "HSE06-D3(BJ)": 3.86, "rev-vdW-DF2": 3.64, "RPBE": 1.34, "ωB97M-V": 4.29}], "agreement": {"margin": 0.03, "all methods but RPBE": {"on_each_member's_sign": {"agree": 3, "disagree": 0}, "on_each_pair's_order": {"agree": 3, "disagree": 0}}, "all methods": {"on_each_member's_sign": {"agree": 3, "disagree": 0}, "on_each_pair's_order": {"agree": 3, "disagree": 0}}, "HSE06-D3(BJ) against r²SCAN+rVV10": {"on_each_member's_sign": {"agree": 3, "disagree": 0}, "on_each_pair's_order": {"agree": 3, "disagree": 0}, "mean_difference": -0.51, "mean_absolute_difference_as_percent_of_the_mean_size": 10.9, "mean_absolute_difference_in_changes_between_members_as_percent_of_their_mean_size": 16.0}, "rev-vdW-DF2 against r²SCAN+rVV10": {"on_each_member's_sign": {"agree": 3, "disagree": 0}, "on_each_pair's_order": {"agree": 3, "disagree": 0}, "mean_difference": -0.75, "mean_absolute_difference_as_percent_of_the_mean_size": 16.0, "mean_absolute_difference_in_changes_between_members_as_percent_of_their_mean_size": 6.0}, "ωB97M-V against r²SCAN+rVV10": {"on_each_member's_sign": {"agree": 3, "disagree": 0}, "on_each_pair's_order": {"agree": 3, "disagree": 0}, "mean_difference": -0.117, "mean_absolute_difference_as_percent_of_the_mean_size": 2.5, "mean_absolute_difference_in_changes_between_members_as_percent_of_their_mean_size": 14.0}, "RPBE against r²SCAN+rVV10": {"on_each_member's_sign": {"agree": 3, "disagree": 0}, "on_each_pair's_order": {"agree": 3, "disagree": 0}, "mean_difference": -3.05, "mean_absolute_difference_as_percent_of_the_mean_size": 65.3, "mean_absolute_difference_in_changes_between_members_as_percent_of_their_mean_size": 10.0}}}, {"quantity": "the energy of the whole removal from this site, in eV", "methods_and_checks": ["A model of a step in thermal atomic layer etching. Materials and reagents are varied systematically, so this pair needn't be a known or workable etch. Each value is the energy of its equation's right side less the left, so a large positive one is a very unfavourable step. What isn't in square brackets is a gas. Each gas is the one written molecule, though some would condense or form dimers, as those of Al and Ga do strongly. Plane-wave PAW DFT, with no zero-point terms. Learned potentials proposed the structures, r²SCAN+rVV10 converged them, and any other method is a single point on those. RPBE has no dispersion term, so can put a state that dispersion binds, as it does a large adsorbed molecule, far too high. This sort missed our check against the temperatures at which chlorosilanes and TiCl₄ begin to etch fluoride powders, which tests only an order. Over 17 cases, the energy of an atom's whole removal from one flat face in r²SCAN+rVV10 put 28 of 38 like pairs (74%) in the measured order, where the mark was 75% and chance gives 50%. Those cases rest on seven slabs, and no other ligand or sort of surface was tested. With two or more ligands on the atom, one search alone can miss a far lower form. "], "members": [{"member": "GaF₃(01-12) at its fivefold site", "note": "[surface] + 2 HNMe₂ → [vacancy] + GaF(NMe₂)₂ + 2 HF. In r²SCAN+rVV10 the vacancy can heal by 1.1 eV.", "r²SCAN+rVV10": 5.53, "HSE06-D3(BJ)": 4.91, "rev-vdW-DF2": 4.41, "RPBE": 3.26, "ωB97M-V": 5.27}, {"member": "GaF₃(01-12) at its sixfold site", "note": "[surface] + 2 HNMe₂ → [vacancy] + GaF(NMe₂)₂ + 2 HF. In r²SCAN+rVV10 the vacancy can heal by 1.0 eV.", "r²SCAN+rVV10": 5.44, "HSE06-D3(BJ)": 4.78, "rev-vdW-DF2": 4.31, "RPBE": 3.04, "ωB97M-V": 5.11}, {"member": "GaF₃(01-12) with one added GaF₃ unit", "note": "[surface] + 2 HNMe₂ → [vacancy] + GaF(NMe₂)₂ + 2 HF.", "r²SCAN+rVV10": 3.77, "HSE06-D3(BJ)": 3.16, "rev-vdW-DF2": 2.84, "RPBE": 1.92, "ωB97M-V": 3.52}], "agreement": {"margin": 0.03, "all methods but RPBE": {"on_each_member's_sign": {"agree": 3, "disagree": 0}, "on_each_pair's_order": {"agree": 3, "disagree": 0}}, "all methods": {"on_each_member's_sign": {"agree": 3, "disagree": 0}, "on_each_pair's_order": {"agree": 3, "disagree": 0}}, "HSE06-D3(BJ) against r²SCAN+rVV10": {"on_each_member's_sign": {"agree": 3, "disagree": 0}, "on_each_pair's_order": {"agree": 3, "disagree": 0}, "mean_difference": -0.63, "mean_absolute_difference_as_percent_of_the_mean_size": 12.8, "mean_absolute_difference_in_changes_between_members_as_percent_of_their_mean_size": 2.8}, "rev-vdW-DF2 against r²SCAN+rVV10": {"on_each_member's_sign": {"agree": 3, "disagree": 0}, "on_each_pair's_order": {"agree": 3, "disagree": 0}, "mean_difference": -1.06, "mean_absolute_difference_as_percent_of_the_mean_size": 21.6, "mean_absolute_difference_in_changes_between_members_as_percent_of_their_mean_size": 11.4}, "ωB97M-V against r²SCAN+rVV10": {"on_each_member's_sign": {"agree": 3, "disagree": 0}, "on_each_pair's_order": {"agree": 3, "disagree": 0}, "mean_difference": -0.28, "mean_absolute_difference_as_percent_of_the_mean_size": 5.7, "mean_absolute_difference_in_changes_between_members_as_percent_of_their_mean_size": 4.5}, "RPBE against r²SCAN+rVV10": {"on_each_member's_sign": {"agree": 3, "disagree": 0}, "on_each_pair's_order": {"agree": 3, "disagree": 0}, "mean_difference": -2.17, "mean_absolute_difference_as_percent_of_the_mean_size": 44.2, "mean_absolute_difference_in_changes_between_members_as_percent_of_their_mean_size": 31.3}}}, {"quantity": "the energy to take up the last ligand from another reagent, in eV", "methods_and_checks": ["A model of a step in thermal atomic layer etching. Materials and reagents are varied systematically, so this pair needn't be a known or workable etch. Each value is the energy of its equation's right side less the left, so a large positive one is a very unfavourable step. What isn't in square brackets is a gas. Each gas is the one written molecule, though some would condense or form dimers, as those of Al and Ga do strongly. Plane-wave PAW DFT, with no zero-point terms. Learned potentials proposed the structures, r²SCAN+rVV10 converged them, and any other method is a single point on those. RPBE has no dispersion term, so can put a state that dispersion binds, as it does a large adsorbed molecule, far too high. This sort missed our check against the temperatures at which chlorosilanes and TiCl₄ begin to etch fluoride powders, which tests only an order. Over 17 cases, the energy of an atom's whole removal from one flat face in r²SCAN+rVV10 put 28 of 38 like pairs (74%) in the measured order, where the mark was 75% and chance gives 50%. Those cases rest on seven slabs, and no other ligand or sort of surface was tested. With two or more ligands on the atom, one search alone can miss a far lower form. "], "members": [{"member": "GaF₃(01-12) at its fivefold site", "note": "[Ga with 1 NMe₂] + Ga(NMe₂)₃ → [Ga with 2 NMe₂] + GaF(NMe₂)₂. With 2 NMe₂, the Ga atom has moved 3.9 Å from its site, and is already partly removed. By a learned potential, the surface with 2 NMe₂ on its Ga atom and 2 F fewer is metastable by about 2.4 eV.", "r²SCAN+rVV10": -0.12, "HSE06-D3(BJ)": -0.22, "rev-vdW-DF2": -0.4, "RPBE": -0.23, "ωB97M-V": -0.21}, {"member": "GaF₃(01-12) at its sixfold site", "note": "[Ga with 1 NMe₂] + Ga(NMe₂)₃ → [Ga with 2 NMe₂] + GaF(NMe₂)₂. With 2 NMe₂, the Ga atom has moved 3.2 Å from its site, and is already partly removed. By a learned potential, the surface with 2 NMe₂ on its Ga atom and 2 F fewer is metastable by about 1.8 eV.", "r²SCAN+rVV10": -0.41, "HSE06-D3(BJ)": -0.59, "rev-vdW-DF2": -0.71, "RPBE": -0.7, "ωB97M-V": -0.5}, {"member": "GaF₃(01-12) with one added GaF₃ unit", "note": "[Ga with 1 NMe₂] + Ga(NMe₂)₃ → [Ga with 2 NMe₂] + GaF(NMe₂)₂. By a learned potential, the surface with 1 NMe₂ on its Ga atom and 1 F fewer is metastable by about 1.0 eV.", "r²SCAN+rVV10": -1.0, "HSE06-D3(BJ)": -0.99, "rev-vdW-DF2": -1.05, "RPBE": -0.56, "ωB97M-V": -1.04}], "agreement": {"margin": 0.03, "all methods but RPBE": {"on_each_member's_sign": {"agree": 3, "disagree": 0}, "on_each_pair's_order": {"agree": 3, "disagree": 0}}, "all methods": {"on_each_member's_sign": {"agree": 3, "disagree": 0}, "on_each_pair's_order": {"agree": 2, "disagree": 1}}, "HSE06-D3(BJ) against r²SCAN+rVV10": {"on_each_member's_sign": {"agree": 3, "disagree": 0}, "on_each_pair's_order": {"agree": 3, "disagree": 0}, "mean_difference": -0.09, "mean_absolute_difference_as_percent_of_the_mean_size": 19.0, "mean_absolute_difference_in_changes_between_members_as_percent_of_their_mean_size": 21.6}, "rev-vdW-DF2 against r²SCAN+rVV10": {"on_each_member's_sign": {"agree": 3, "disagree": 0}, "on_each_pair's_order": {"agree": 3, "disagree": 0}, "mean_difference": -0.21, "mean_absolute_difference_as_percent_of_the_mean_size": 41.2, "mean_absolute_difference_in_changes_between_members_as_percent_of_their_mean_size": 28.4}, "ωB97M-V against r²SCAN+rVV10": {"on_each_member's_sign": {"agree": 3, "disagree": 0}, "on_each_pair's_order": {"agree": 3, "disagree": 0}, "mean_difference": -0.0733, "mean_absolute_difference_as_percent_of_the_mean_size": 14.4, "mean_absolute_difference_in_changes_between_members_as_percent_of_their_mean_size": 5.7}, "RPBE against r²SCAN+rVV10": {"on_each_member's_sign": {"agree": 3, "disagree": 0}, "on_each_pair's_order": {"agree": 2, "disagree": 1}, "mean_difference": 0.0133, "mean_absolute_difference_as_percent_of_the_mean_size": 54.9, "mean_absolute_difference_in_changes_between_members_as_percent_of_their_mean_size": 83.0}}}, {"quantity": "the energy of the whole removal from this site by that reagent, in eV", "methods_and_checks": ["A model of a step in thermal atomic layer etching. Materials and reagents are varied systematically, so this pair needn't be a known or workable etch. Each value is the energy of its equation's right side less the left, so a large positive one is a very unfavourable step. What isn't in square brackets is a gas. Each gas is the one written molecule, though some would condense or form dimers, as those of Al and Ga do strongly. Plane-wave PAW DFT, with no zero-point terms. Learned potentials proposed the structures, r²SCAN+rVV10 converged them, and any other method is a single point on those. RPBE has no dispersion term, so can put a state that dispersion binds, as it does a large adsorbed molecule, far too high. This sort missed our check against the temperatures at which chlorosilanes and TiCl₄ begin to etch fluoride powders, which tests only an order. Over 17 cases, the energy of an atom's whole removal from one flat face in r²SCAN+rVV10 put 28 of 38 like pairs (74%) in the measured order, where the mark was 75% and chance gives 50%. Those cases rest on seven slabs, and no other ligand or sort of surface was tested. With two or more ligands on the atom, one search alone can miss a far lower form. "], "members": [{"member": "GaF₃(01-12) at its fivefold site", "note": "[surface] + 2 Ga(NMe₂)₃ → [vacancy] + 3 GaF(NMe₂)₂. In r²SCAN+rVV10 the vacancy can heal by 1.1 eV.", "r²SCAN+rVV10": 4.06, "HSE06-D3(BJ)": 3.54, "rev-vdW-DF2": 3.03, "RPBE": 1.44, "ωB97M-V": 3.87}, {"member": "GaF₃(01-12) at its sixfold site", "note": "[surface] + 2 Ga(NMe₂)₃ → [vacancy] + 3 GaF(NMe₂)₂. In r²SCAN+rVV10 the vacancy can heal by 1.0 eV.", "r²SCAN+rVV10": 3.97, "HSE06-D3(BJ)": 3.42, "rev-vdW-DF2": 2.92, "RPBE": 1.21, "ωB97M-V": 3.71}, {"member": "GaF₃(01-12) with one added GaF₃ unit", "note": "[surface] + 2 Ga(NMe₂)₃ → [vacancy] + 3 GaF(NMe₂)₂.", "r²SCAN+rVV10": 2.3, "HSE06-D3(BJ)": 1.79, "rev-vdW-DF2": 1.45, "RPBE": 0.1, "ωB97M-V": 2.12}], "agreement": {"margin": 0.03, "all methods but RPBE": {"on_each_member's_sign": {"agree": 3, "disagree": 0}, "on_each_pair's_order": {"agree": 3, "disagree": 0}}, "all methods": {"on_each_member's_sign": {"agree": 3, "disagree": 0}, "on_each_pair's_order": {"agree": 3, "disagree": 0}}, "HSE06-D3(BJ) against r²SCAN+rVV10": {"on_each_member's_sign": {"agree": 3, "disagree": 0}, "on_each_pair's_order": {"agree": 3, "disagree": 0}, "mean_difference": -0.527, "mean_absolute_difference_as_percent_of_the_mean_size": 15.3, "mean_absolute_difference_in_changes_between_members_as_percent_of_their_mean_size": 2.3}, "rev-vdW-DF2 against r²SCAN+rVV10": {"on_each_member's_sign": {"agree": 3, "disagree": 0}, "on_each_pair's_order": {"agree": 3, "disagree": 0}, "mean_difference": -0.977, "mean_absolute_difference_as_percent_of_the_mean_size": 28.4, "mean_absolute_difference_in_changes_between_members_as_percent_of_their_mean_size": 11.4}, "ωB97M-V against r²SCAN+rVV10": {"on_each_member's_sign": {"agree": 3, "disagree": 0}, "on_each_pair's_order": {"agree": 3, "disagree": 0}, "mean_difference": -0.21, "mean_absolute_difference_as_percent_of_the_mean_size": 6.1, "mean_absolute_difference_in_changes_between_members_as_percent_of_their_mean_size": 4.5}, "RPBE against r²SCAN+rVV10": {"on_each_member's_sign": {"agree": 3, "disagree": 0}, "on_each_pair's_order": {"agree": 3, "disagree": 0}, "mean_difference": -2.53, "mean_absolute_difference_as_percent_of_the_mean_size": 73.4, "mean_absolute_difference_in_changes_between_members_as_percent_of_their_mean_size": 31.8}}}]}